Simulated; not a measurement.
{"formula": "Ba4ZnNb3O12", "space_group": "Im-3m", "property": "plasma frequency and Fermi velocity", "method": {"name": "r²SCAN", "program": "The DFT code and BoltzTraP2 26.3.1", "known_error": "In our tests on 28 metals, its plasma frequencies missed the measured ones by 13% in the median and were mostly too high, most of all in the magnets Fe and FeSn, at 1.7 and 2.6 times the measured."}, "notes": ["BoltzTraP2 interpolated the bands from 47 irreducible k-points. The sums over the Fermi surface are at 300 K, without spin–orbit coupling. The plasma frequency is Drude's, unscreened. All electrons are taken to have one mean free path λ, which isn't calculated. Correlations that make electrons heavier are left out.", "These are the figures of the magnetic order that is given, and can change much with that order.", "The remaining notes are on the crystal's structure and ground state.", "Without a U, r²SCAN can turn an insulating oxide or halide with moments into a metal.", "r²SCAN can give a metal moments that are too large, or that the real one lacks, and can choose the wrong order."], "caution": "The crystal's structure or ground state is in some doubt; see the notes after the results.", "structure": {"cell": {"a": 8.199}, "sites": [["Ba", "8c", 0.25, 0.25, 0.25], ["Zn", "2a", 0, 0, 0], ["Nb", "6b", 0, 0.5, 0.5], ["O", "12d", 0.25, 0, 0.5], ["O", "12e", 0.2614, 0, 0]], "relaxed_in": "r²SCAN", "starting_structure": "a calculated one from the Alexandria database"}, "values": {"plasma_frequency_eV": 1.6, "rms_fermi_velocity_1e5_m_per_s": 2.36, "resistivity_times_mean_free_path_1e-16_ohm_m2": 46.7, "spin_polarisation_of_current_percent": 95}, "ground_state": {"method": "r²SCAN", "program": "dft", "energy_above_hull_meV_per_atom": 43, "magnetic_order": "ferromagnetic"}, "notes_on_the_results": {"notes": ["The mean plasma frequency is 1.58 eV for the majority spin and 0.24 eV for the minority spin, which add in squares. In these sums the two spins have 0.23 and 0.02 states per eV and atom, with root-mean-square velocities of 2.42 and 1.30 × 10⁵ m/s. With one relaxation time, the current's spin polarisation is 95%, in favour of the majority spin.", "The remaining notes are on the crystal's structure and ground state.", "The ground state's Fermi level lies about 0.4 eV above a gap of about 2.4 eV, with 1 electron between them for every 20 atoms. A functional without exact exchange, or a high symmetry, can spread out a carrier that the real crystal traps."]}, "run_times": {"this_property": ["r²SCAN single point with band energies, 3 runs (20 atoms, 7×7×7 k-mesh, spin-polarised): from 18 s (bands at 20 k-points) to 51 s (bands at 320 k-points) on 16 vCPUs (AMD EPYC), summing to 88 s.", "BoltzTraP2, band interpolation and Boltzmann transport, 2 runs (20 atoms, 6 bands): 3 s (20 irreducible k-points) and 3 s (47 irreducible k-points) on 4 vCPUs (Intel Xeon).", "Together these used 24 vCPU-minutes."]}}